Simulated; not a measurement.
{"formula": "SrCaSn2O6", "space_group": "Pmn2_1", "property": "Seebeck coefficient against doping and temperature", "of": {"carriers": "electrons"}, "method": {"name": "Boltzmann equation at a constant relaxation time, on HSE06's bands with spin–orbit coupling, as our own script fitted them to its levels and r²SCAN's", "program": "The DFT code and BoltzTraP2 26.3.1", "known_error": "In our only tests with gaps over 1 eV in r²SCAN, on three oxides and TiCoSb, whose gaps reach 2.2 eV, it fell short of all 14 measured coefficients, typically by a third."}, "notes": ["BoltzTraP2 interpolated the bands from 115 k-points that symmetry leaves distinct, and misses further points near the edges by about 2 meV.", "Each mass is that of one parabolic band with as many electrons and the same conductivity or Seebeck coefficient.", "The values without an axis are for grains of all orientations side by side.", "While one sign of carrier conducts, the coefficient depends on how the relaxation time changes with energy, and not on its length. The second set of values has scattering in proportion to the density of states, which in doped crystals missed measurements by more, nearly always falling short, and sometimes had the wrong sign.", "The highest power factor is sought among the dopings of 10¹⁷ to 10²¹ per cm³ that give the coefficient the carriers' own sign, and leave the Fermi level within 0.5 eV of the gap.", "Doping only moves the Fermi level in the static crystal's bands, which is crude at 10²¹ per cm³. Phonon drag and polarons are left out, and whether the crystal can be so doped or so heated isn't calculated.", "The remaining notes are on the crystal's structure and ground state.", "The gap in r²SCAN is typically 20 to 30% too narrow, by our tests."], "caution": "Some of these results are doubtful; see the notes after them.", "values": {"net_doping_per_cm3": [1e+18, 1e+19, 1e+20, 1e+21], "seebeck_coefficient_microvolt_per_K": {"300 K": [-364, -178, -52, null], "600 K": [-455, -261, -98, null], "900 K": [-508, -312, -135, null]}, "seebeck_coefficient_with_scattering_by_density_of_states_microvolt_per_K": {"300 K": [-316, -138, -33, null], "600 K": [-406, -215, -66, null], "900 K": [-459, -264, -96, null]}, "seebeck_coefficient_by_axis_microvolt_per_K": {"a": {"300 K": [-364, -178, -52, null], "600 K": [-454, -260, -98, null], "900 K": [-508, -312, -134, null]}, "b": {"300 K": [-364, -178, -52, null], "600 K": [-454, -260, -98, null], "900 K": [-508, -312, -135, null]}, "c": {"300 K": [-365, -178, -52, null], "600 K": [-455, -261, -98, null], "900 K": [-509, -313, -136, null]}}, "conductivity_over_relaxation_time_1e18_per_ohm_m_s": {"300 K": [0.076, 0.75, 7.2, null], "600 K": [0.074, 0.74, 7.1, null], "900 K": [0.072, 0.72, 7.0, null]}, "conductivity_over_relaxation_time_by_axis_1e18_per_ohm_m_s": {"a": {"300 K": [0.074, 0.74, 7.0, null], "600 K": [0.072, 0.72, 6.9, null], "900 K": [0.071, 0.7, 6.8, null]}, "b": {"300 K": [0.083, 0.83, 7.8, null], "600 K": [0.081, 0.81, 7.7, null], "900 K": [0.079, 0.79, 7.6, null]}, "c": {"300 K": [0.07, 0.7, 6.7, null], "600 K": [0.069, 0.68, 6.6, null], "900 K": [0.067, 0.67, 6.5, null]}}, "fermi_level_above_the_conduction_band_bottom_eV": {"300 K": [-0.04, 0.03, 0.21, null], "600 K": [-0.14, -0.01, 0.19, null], "900 K": [-0.26, -0.08, 0.17, null]}, "conductivity_mass_in_electron_masses": {"300 K": [0.37, 0.37, 0.39, null], "600 K": [0.38, 0.38, 0.4, null], "900 K": [0.39, 0.39, 0.4, null]}, "seebeck_mass_in_electron_masses": {"300 K": [0.37, 0.37, 0.38, null], "600 K": [0.37, 0.37, 0.38, null], "900 K": [0.37, 0.37, 0.38, null]}, "highest_power_factor_over_relaxation_time_1e10_W_per_m_K2_s": {"300 K": 2.5, "600 K": 7.1, "900 K": 13}, "doping_at_that_power_factor_per_cm3": {"300 K": 2e+19, "600 K": 6e+19, "900 K": 1e+20}, "seebeck_coefficient_at_that_power_factor_microvolt_per_K": {"300 K": -130, "600 K": -132, "900 K": -135}, "gap_of_these_bands_eV": 3.83}, "structure": {"cell": {"a": 7.989, "b": 5.718, "c": 5.622}, "sites": [["Sr", "2a", 0, 0.218, 0], ["Ca", "2a", 0, 0.698, 0.4785], ["Sn", "4b", 0.2493, 0.7526, 0.9925], ["O", "2a", 0, 0.2821, 0.5675], ["O", "2a", 0, 0.7719, 0.8938], ["O", "4b", 0.2009, 0.9524, 0.2926], ["O", "4b", 0.2068, 0.4676, 0.2087]], "relaxed_in": "r²SCAN", "starting_structure": "a calculated one from the Open Quantum Materials Database"}, "ground_state": {"method": "r²SCAN", "program": "dft", "energy_above_hull_meV_per_atom": 10, "magnetic_order": "none"}, "notes_on_the_results": {"notes": ["The bands are r²SCAN's, corrected by a fit to HSE06's own levels at 50 k-points. Near the edges the fit misses a point that is left out of it by about 8 meV, on average.", "The bands have a gap of 3.83 eV, against a gap of 2.92 eV in r²SCAN with spin–orbit coupling.", "Within 0.3 eV of their bottom, the conduction bands have minima at Γ (one valley). Near the valence band's top the fit misses one of HSE06's own levels by 28 meV.", "A null Seebeck coefficient at one doping is where the Fermi level would lie over 0.5 eV beyond the gap, which wasn't calculated."]}, "run_times": {"this_property": ["r²SCAN+SOC single point with band energies, 4 runs (20 atoms, 36 k-points): from 18 s (bands at 8 k-points) to 63 s (bands at 86 k-points) on 16 vCPUs (AMD EPYC), summing to 2.3 min.", "Gaussian-process model of a hybrid's correction to the bands, 4 runs: 1 to 3 s each on 4 vCPUs (Intel Xeon), summing to 8 s.", "HSE06+SOC single point with band energies, 6 runs (20 atoms, 3×3×3 k-mesh, light settings): from 80 s to 92 s (both of those: bands at 6 k-points) on 32 vCPUs (AMD EPYC), summing to 8.6 min.", "BoltzTraP2, band interpolation and Boltzmann transport (20 atoms, 40 bands, 115 irreducible k-points): 11 s on 4 vCPUs (Intel Xeon).", "BoltzTraP2, band interpolation and search for valleys (20 atoms, 40 bands, 115 irreducible k-points): 4 s on 4 vCPUs (Intel Xeon).", "Together these used 5.2 vCPU-hours."]}}